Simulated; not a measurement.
{"series": "Loss of I from AsIZ2 as a radical, in the gas", "what_changes": "the ligand Z, which stays", "about": "These values are gathered from the members' own records, and the series may have further members that aren't given here. A pair of members is compared in the methods that have both. The methods disagree on it if two put it in opposite orders, each by more than any stated margin, and it's otherwise too close to tell if one is within that margin. Signs are counted likewise. A percentage is null where the mean size is within the margin. Agreement between methods doesn't show that they're right.", "quantities": [{"quantity": "the reaction's enthalpy at 298 K, in kJ/mol", "methods_and_checks": ["Single points, in Gaussian bases, on PBE0-D3(BJ) structures, with shared vibrational and spin–orbit terms. CCSD(T) is in a triple-zeta basis, with MP2's correction to quadruple zeta. A member may never have been made. The check that follows covers only the members that are marked as within it. On 36 measured main-group bond enthalpies (nearly all to H, halogens or alkyls, and none of them to Ga or In), ωB97M-V is off by a mean of 10 kJ/mol (3.1%), and passes the marks that were set beforehand."], "members": [{"member": "AsH2I (Z = H)", "note": "It's within the check.", "ωB97M-V": 187.9, "PBE0-D3(BJ)": 204.9, "r²SCAN-D4": 197.9, "ωB97M(2)": 201.6, "CCSD(T)": 196.0}, {"member": "AsMe2I (Z = Me)", "note": "It's within the check.", "ωB97M-V": 208.9, "PBE0-D3(BJ)": 224.1, "r²SCAN-D4": 217.9, "ωB97M(2)": 224.5, "CCSD(T)": 219.6}, {"member": "AsCl2I (Z = Cl)", "note": "It's within the check.", "ωB97M-V": 171.7, "PBE0-D3(BJ)": 190.9, "r²SCAN-D4": 188.0, "ωB97M(2)": 187.5, "CCSD(T)": 183.1}, {"member": "AsI3 (Z = I)", "note": "It's within the check.", "ωB97M-V": 164.4, "PBE0-D3(BJ)": 183.2, "r²SCAN-D4": 177.6, "ωB97M(2)": 180.7, "CCSD(T)": 176.2}], "agreement": {"margin": 4.0, "all methods": {"on_each_member's_sign": {"agree": 4, "disagree": 0}, "on_each_pair's_order": {"agree": 6, "disagree": 0}}, "PBE0-D3(BJ) against ωB97M-V": {"on_each_member's_sign": {"agree": 4, "disagree": 0}, "on_each_pair's_order": {"agree": 6, "disagree": 0}, "mean_difference": 17.5, "mean_absolute_difference_as_percent_of_the_mean_size": 9.6, "mean_absolute_difference_in_changes_between_members_as_percent_of_their_mean_size": 9.2}, "r²SCAN-D4 against ωB97M-V": {"on_each_member's_sign": {"agree": 4, "disagree": 0}, "on_each_pair's_order": {"agree": 6, "disagree": 0}, "mean_difference": 12.1, "mean_absolute_difference_as_percent_of_the_mean_size": 6.6, "mean_absolute_difference_in_changes_between_members_as_percent_of_their_mean_size": 16.8}, "ωB97M(2) against ωB97M-V": {"on_each_member's_sign": {"agree": 4, "disagree": 0}, "on_each_pair's_order": {"agree": 6, "disagree": 0}, "mean_difference": 15.3, "mean_absolute_difference_as_percent_of_the_mean_size": 8.4, "mean_absolute_difference_in_changes_between_members_as_percent_of_their_mean_size": 5.3}, "CCSD(T) against ωB97M-V": {"on_each_member's_sign": {"agree": 4, "disagree": 0}, "on_each_pair's_order": {"agree": 6, "disagree": 0}, "mean_difference": 10.5, "mean_absolute_difference_as_percent_of_the_mean_size": 5.7, "mean_absolute_difference_in_changes_between_members_as_percent_of_their_mean_size": 7.9}}}, {"quantity": "the length of the bond that breaks, in Å", "methods_and_checks": ["Relaxed in PBE0-D3(BJ), in the DFT code. On 33 measured gas-phase bond lengths, PBE0-D3(BJ) is off by a mean of 0.009 Å (0.5%), and passes the marks that were set beforehand."], "members": [{"member": "AsH2I (Z = H)", "PBE0-D3(BJ)": 2.555}, {"member": "AsMe2I (Z = Me)", "PBE0-D3(BJ)": 2.568}, {"member": "AsCl2I (Z = Cl)", "PBE0-D3(BJ)": 2.548}, {"member": "AsI3 (Z = I)", "PBE0-D3(BJ)": 2.553}]}]}